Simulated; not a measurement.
{"material": "amorphous Si₀.₆Mg₀.₄O₁.₆ on 4H-SiC", "family": "amorphous insulators on GaN and silicon carbide", "design": {"channel": "4H-SiC", "host": "Si", "guest": "Mg", "share": 0.4, "nitrogen": 0}, "what": "one periodic stack of amorphous Si₀.₆Mg₀.₄O₁.₆ and 4H-SiC(0001), with two interfaces", "formula": "Mg17C120H24O81Si146", "method": "Quenched from the melt with the learned potential PET-MAD, and partly relaxed in r²SCAN with the channel's inner planes held. The barriers use this stack's line-up, HSE06 edges for the channel, and dielectric-dependent PBE0 edges for the vibrating glass. The channel is two mirrored halves, whose backs are capped with hydrogen and face each other across a gap.", "check_against_measurements": {"summary": "Barriers for holes were compared with 18 photoemission values from three groups, mostly of simple oxides on GaN. A change of insulator within one group's values was 0.63 eV off, against 1.03 eV for predicting no change, but among the metal oxides alone it was hardly better than predicting no change. Barriers for electrons failed the same check (1.6 eV off, no better than no change), and oxynitrides, the interface's own dipole and the other properties are unchecked.", "properties": {"barrier for holes": {"bar": "missed, with an error in a change of 0.63 eV, where 0.5 was allowed and predicting no change gives 1.03", "least_change_taken_as_resolved": "0.65 eV"}}, "failed": {"barrier for electrons": "an error in a change of 1.63 eV, against a bar of 0.50 and 1.60 for predicting no change"}}, "known_limit": "Against 12 measured cases on GaN and SiC, ten of this method's conduction edges were within about 0.8 eV, as often high as low. MgO's was about 3 eV too low, and that of an oxide of Al and Ti 1.5 eV too high. So a change in the barrier for electrons between insulators was no better than predicting none.", "caveats": ["By our own rule, a cell is partly crystallised if its cations' strongest Bragg peak is over half a perfect crystal's. Glassy ones have 0.15 to 0.4 of it, and some lie between.", "The hybrid's gaps of these glasses can miss those of real films by about 2 eV either way. Silica's is 9.9 eV against a measured 8.9 (Afanas'ev and Stesmans, 2000), and MgO's barriers on GaN are 2.3 eV for holes and 0.1 for electrons, against a measured 1.2 and 2.8 (Supardan and colleagues, 2019)."], "against_photoemission": "This very pair wasn't compared. In the check's SiO₂ on 4H-SiC, the insulator's conduction edge over the channel's valence edge is 0.13 eV above one group's measured value, and the barrier for holes is 0.88 eV above one group's measured value. This design may miss by another amount.", "quench_ps": 14.1, "partly_crystallised": false, "strongest_bragg_peak_of_the_cations": 0.212, "barriers_ev": {"electrons": 1.694, "holes": 3.173}, "r2scan_gap_at_one_k_point_ev": 3.066, "largest_force_left_ev_angstrom": 0.045, "structure_from_learned_potential": {"lattice_angstrom": [[9.228, 5.328, 0.0], [-9.228, 5.328, 0.0], [0.0, 0.0, 45.87]], "sites_fractional": [["Si", 0.0016, 0.5058, 0.596], ["Si", 0.1658, 0.8361, 0.5976], ["Si", 0.0023, 0.0019, 0.5987], ["Si", 0.161, 0.3304, 0.598], ["Si", 0.335, 0.6663, 0.5968], ["Si", 0.333, 0.1684, 0.5971], ["Si", 0.5003, 0.4979, 0.5974], ["Si", 0.6692, 0.8358, 0.5985], ["Si", 0.4976, 0.9982, 0.5976], ["Si", 0.6642, 0.3332, 0.5977], ["Si", 0.8341, 0.6713, 0.5984], ["Si", 0.8359, 0.168, 0.5963], ["C", 0.1697, 0.6705, 0.5835], ["C", 0.3332, 0.0021, 0.5839], ["C", 0.1677, 0.1692, 0.5839], ["C", 0.3315, 0.4972, 0.5849], ["C", 0.5002, 0.8332, 0.5837], ["C", 0.4997, 0.3328, 0.583], ["C", 0.6657, 0.6665, 0.5846], ["C", 0.8358, 0.002, 0.5836], ["C", 0.6668, 0.1669, 0.5847], ["C", 0.8313, 0.5014, 0.5846], ["C", 0.9995, 0.8341, 0.5838], ["C", 0.9998, 0.3364, 0.5834], ["Si", 0.1675, 0.6678, 0.5424], ["Si", 0.3331, 0.0004, 0.5427], ["Si", 0.1668, 0.1671, 0.5427], ["Si", 0.3329, 0.4991, 0.5429], ["Si", 0.5001, 0.8333, 0.5427], ["Si", 0.4998, 0.3331, 0.5422], ["Si", 0.6666, 0.6668, 0.543], ["Si", 0.8338, 0.0001, 0.5428], ["Si", 0.6665, 0.1665, 0.5428], ["Si", 0.8325, 0.5004, 0.5428], ["Si", 0.9996, 0.8335, 0.5428], ["Si", 0.0, 0.3336, 0.5423], ["C", 0.1667, 0.5, 0.5289], ["C", 0.3333, 0.8333, 0.5289], ["C", 0.1667, 1.0, 0.5289], ["C", 0.3333, 0.3333, 0.5289], ["C", 0.5, 0.6667, 0.5289], ["C", 0.5, 0.1667, 0.5289], ["C", 0.6667, 0.5, 0.5289], ["C", 0.8333, 0.8333, 0.5289], ["C", 0.6667, 1.0, 0.5289], ["C", 0.8333, 0.3333, 0.5289], ["C", 0.0, 0.6667, 0.5289], ["C", 0.0, 0.1667, 0.5289], ["Si", 0.1667, 0.5, 0.4877], ["Si", 0.3333, 0.8333, 0.4877], ["Si", 0.1667, 1.0, 0.4877], ["Si", 0.3333, 0.3333, 0.4877], ["Si", 0.5, 0.6667, 0.4877], ["Si", 0.5, 0.1667, 0.4877], ["Si", 0.6667, 0.5, 0.4877], ["Si", 0.8333, 0.8333, 0.4877], ["Si", 0.6667, 1.0, 0.4877], ["Si", 0.8333, 0.3333, 0.4877], ["Si", 0.0, 0.6667, 0.4877], ["Si", 0.0, 0.1667, 0.4877], ["C", 0.1667, 0.6667, 0.4739], ["C", 0.3333, 0.0, 0.4739], ["C", 0.1667, 0.1667, 0.4739], ["C", 0.3333, 0.5, 0.4739], ["C", 0.5, 0.8333, 0.4739], ["C", 0.5, 0.3333, 0.4739], ["C", 0.6667, 0.6667, 0.4739], ["C", 0.8333, 0.0, 0.4739], ["C", 0.6667, 0.1667, 0.4739], ["C", 0.8333, 0.5, 0.4739], ["C", 0.0, 0.8333, 0.4739], ["C", 0.0, 0.3333, 0.4739], ["Si", 0.1667, 0.6667, 0.4327], ["Si", 0.3333, 0.0, 0.4327], ["Si", 0.1667, 0.1667, 0.4327], ["Si", 0.3333, 0.5, 0.4327], ["Si", 0.5, 0.8333, 0.4327], ["Si", 0.5, 0.3333, 0.4327], ["Si", 0.6667, 0.6667, 0.4327], ["Si", 0.8333, 0.0, 0.4327], ["Si", 0.6667, 0.1667, 0.4327], ["Si", 0.8333, 0.5, 0.4327], ["Si", 0.0, 0.8333, 0.4327], ["Si", 0.0, 0.3333, 0.4327], ["C", 1.0, 0.5, 0.4192], ["C", 0.1667, 0.8333, 0.4192], ["C", 0.0, 0.0, 0.4192], ["C", 0.1667, 0.3333, 0.4192], ["C", 0.3333, 0.6667, 0.4192], ["C", 0.3333, 0.1667, 0.4192], ["C", 0.5, 0.5, 0.4192], ["C", 0.6667, 0.8333, 0.4192], ["C", 0.5, 1.0, 0.4192], ["C", 0.6667, 0.3333, 0.4192], ["C", 0.8333, 0.6667, 0.4192], ["C", 0.8333, 0.1667, 0.4192], ["Si", 1.0, 0.5, 0.3779], ["Si", 0.1667, 0.8333, 0.3779], ["Si", 0.0, 0.0, 0.3779], ["Si", 0.1667, 0.3333, 0.3779], ["Si", 0.3333, 0.6667, 0.3779], ["Si", 0.3333, 0.1667, 0.3779], ["Si", 0.5, 0.5, 0.3779], ["Si", 0.6667, 0.8333, 0.3779], ["Si", 0.5, 1.0, 0.3779], ["Si", 0.6667, 0.3333, 0.3779], ["Si", 0.8333, 0.6667, 0.3779], ["Si", 0.8333, 0.1667, 0.3779], ["C", 0.1667, 0.6667, 0.3641], ["C", 0.3333, 0.0, 0.3641], ["C", 0.1667, 0.1667, 0.3641], ["C", 0.3333, 0.5, 0.3641], ["C", 0.5, 0.8333, 0.3641], ["C", 0.5, 0.3333, 0.3641], ["C", 0.6667, 0.6667, 0.3641], ["C", 0.8333, 0.0, 0.3641], ["C", 0.6667, 0.1667, 0.3641], ["C", 0.8333, 0.5, 0.3641], ["C", 0.0, 0.8333, 0.3641], ["C", 0.0, 0.3333, 0.3641], ["H", 0.1667, 0.6667, 0.3408], ["H", 0.3333, 0.0, 0.3408], ["H", 0.1667, 0.1667, 0.3408], ["H", 0.3333, 0.5, 0.3408], ["H", 0.5, 0.8333, 0.3408], ["H", 0.5, 0.3333, 0.3408], ["H", 0.6667, 0.6667, 0.3408], ["H", 0.8333, 0.0, 0.3408], ["H", 0.6667, 0.1667, 0.3408], ["H", 0.8333, 0.5, 0.3408], ["H", 0.0, 0.8333, 0.3408], ["H", 0.0, 0.3333, 0.3408], ["Si", 0.0047, 0.5081, 0.9988], ["Si", 0.168, 0.8344, 0.9991], ["Si", 0.0027, 0.01, 0.9988], ["Si", 0.1654, 0.3361, 0.998], ["Si", 0.3394, 0.6763, 0.0007], ["Si", 0.339, 0.17, 0.9994], ["Si", 0.5029, 0.5064, 0.0002], ["Si", 0.6664, 0.8385, 0.0011], ["Si", 0.502, 0.0036, 0.0029], ["Si", 0.6657, 0.3385, 0.9993], ["Si", 0.8334, 0.6776, 0.0013], ["Si", 0.835, 0.1714, 0.9995], ["C", 0.1695, 0.6707, 0.0138], ["C", 0.3327, 0.0017, 0.0137], ["C", 0.1715, 0.1726, 0.0125], ["C", 0.3325, 0.5032, 0.012], ["C", 0.5025, 0.8378, 0.0161], ["C", 0.5012, 0.3381, 0.0138], ["C", 0.6658, 0.6718, 0.0148], ["C", 0.8349, 0.0045, 0.0136], ["C", 0.67, 0.1736, 0.0134], ["C", 0.8349, 0.5062, 0.012], ["C", 0.0045, 0.842, 0.0129], ["C", 0.0013, 0.3388, 0.0128], ["Si", 0.1671, 0.6673, 0.0549], ["Si", 0.3324, 0.9998, 0.055], ["Si", 0.1676, 0.1678, 0.0543], ["Si", 0.3325, 0.5, 0.0543], ["Si", 0.5003, 0.8337, 0.056], ["Si", 0.5001, 0.3341, 0.0549], ["Si", 0.6662, 0.6674, 0.0554], ["Si", 0.8337, 0.0007, 0.0548], ["Si", 0.6679, 0.1683, 0.0549], ["Si", 0.8336, 0.5007, 0.0543], ["Si", 0.0013, 0.8355, 0.0546], ["Si", 0.0004, 0.3345, 0.0544], ["C", 0.1667, 0.5, 0.0685], ["C", 0.3333, 0.8333, 0.0685], ["C", 0.1667, 1.0, 0.0685], ["C", 0.3333, 0.3333, 0.0685], ["C", 0.5, 0.6667, 0.0685], ["C", 0.5, 0.1667, 0.0685], ["C", 0.6667, 0.5, 0.0685], ["C", 0.8333, 0.8333, 0.0685], ["C", 0.6667, 1.0, 0.0685], ["C", 0.8333, 0.3333, 0.0685], ["C", 0.0, 0.6667, 0.0685], ["C", 0.0, 0.1667, 0.0685], ["Si", 0.1667, 0.5, 0.1098], ["Si", 0.3333, 0.8333, 0.1098], ["Si", 0.1667, 1.0, 0.1098], ["Si", 0.3333, 0.3333, 0.1098], ["Si", 0.5, 0.6667, 0.1098], ["Si", 0.5, 0.1667, 0.1098], ["Si", 0.6667, 0.5, 0.1098], ["Si", 0.8333, 0.8333, 0.1098], ["Si", 0.6667, 1.0, 0.1098], ["Si", 0.8333, 0.3333, 0.1098], ["Si", 0.0, 0.6667, 0.1098], ["Si", 0.0, 0.1667, 0.1098], ["C", 0.1667, 0.6667, 0.1235], ["C", 0.3333, 0.0, 0.1235], ["C", 0.1667, 0.1667, 0.1235], ["C", 0.3333, 0.5, 0.1235], ["C", 0.5, 0.8333, 0.1235], ["C", 0.5, 0.3333, 0.1235], ["C", 0.6667, 0.6667, 0.1235], ["C", 0.8333, 0.0, 0.1235], ["C", 0.6667, 0.1667, 0.1235], ["C", 0.8333, 0.5, 0.1235], ["C", 0.0, 0.8333, 0.1235], ["C", 0.0, 0.3333, 0.1235], ["Si", 0.1667, 0.6667, 0.1647], ["Si", 0.3333, 0.0, 0.1647], ["Si", 0.1667, 0.1667, 0.1647], ["Si", 0.3333, 0.5, 0.1647], ["Si", 0.5, 0.8333, 0.1647], ["Si", 0.5, 0.3333, 0.1647], ["Si", 0.6667, 0.6667, 0.1647], ["Si", 0.8333, 0.0, 0.1647], ["Si", 0.6667, 0.1667, 0.1647], ["Si", 0.8333, 0.5, 0.1647], ["Si", 0.0, 0.8333, 0.1647], ["Si", 0.0, 0.3333, 0.1647], ["C", 1.0, 0.5, 0.1783], ["C", 0.1667, 0.8333, 0.1783], ["C", 0.0, 0.0, 0.1783], ["C", 0.1667, 0.3333, 0.1783], ["C", 0.3333, 0.6667, 0.1783], ["C", 0.3333, 0.1667, 0.1783], ["C", 0.5, 0.5, 0.1783], ["C", 0.6667, 0.8333, 0.1783], ["C", 0.5, 1.0, 0.1783], ["C", 0.6667, 0.3333, 0.1783], ["C", 0.8333, 0.6667, 0.1783], ["C", 0.8333, 0.1667, 0.1783], ["Si", 1.0, 0.5, 0.2196], ["Si", 0.1667, 0.8333, 0.2196], ["Si", 0.0, 0.0, 0.2196], ["Si", 0.1667, 0.3333, 0.2196], ["Si", 0.3333, 0.6667, 0.2196], ["Si", 0.3333, 0.1667, 0.2196], ["Si", 0.5, 0.5, 0.2196], ["Si", 0.6667, 0.8333, 0.2196], ["Si", 0.5, 1.0, 0.2196], ["Si", 0.6667, 0.3333, 0.2196], ["Si", 0.8333, 0.6667, 0.2196], ["Si", 0.8333, 0.1667, 0.2196], ["C", 0.1667, 0.6667, 0.2333], ["C", 0.3333, 0.0, 0.2333], ["C", 0.1667, 0.1667, 0.2333], ["C", 0.3333, 0.5, 0.2333], ["C", 0.5, 0.8333, 0.2333], ["C", 0.5, 0.3333, 0.2333], ["C", 0.6667, 0.6667, 0.2333], ["C", 0.8333, 0.0, 0.2333], ["C", 0.6667, 0.1667, 0.2333], ["C", 0.8333, 0.5, 0.2333], ["C", 0.0, 0.8333, 0.2333], ["C", 0.0, 0.3333, 0.2333], ["H", 0.1667, 0.6667, 0.2566], ["H", 0.3333, 0.0, 0.2566], ["H", 0.1667, 0.1667, 0.2566], ["H", 0.3333, 0.5, 0.2566], ["H", 0.5, 0.8333, 0.2566], ["H", 0.5, 0.3333, 0.2566], ["H", 0.6667, 0.6667, 0.2566], ["H", 0.8333, 0.0, 0.2566], ["H", 0.6667, 0.1667, 0.2566], ["H", 0.8333, 0.5, 0.2566], ["H", 0.0, 0.8333, 0.2566], ["H", 0.0, 0.3333, 0.2566], ["O", 0.2753, 0.5446, 0.7687], ["O", 0.0721, 0.7766, 0.7932], ["O", 0.435, 0.8718, 0.8061], ["Mg", 0.9966, 0.9199, 0.883], ["O", 0.5222, 0.5747, 0.7817], ["Si", 0.313, 0.0336, 0.863], ["O", 0.4065, 0.5641, 0.9181], ["O", 0.6385, 0.3284, 0.6339], ["O", 0.1717, 0.8443, 0.6331], ["O", 0.2409, 0.8975, 0.8393], ["Mg", 0.1349, 0.9712, 0.6592], ["O", 0.9611, 0.926, 0.8164], ["O", 0.0024, 0.0404, 0.9635], ["O", 0.6877, 0.6065, 0.918], ["O", 0.8976, 0.5676, 0.6779], ["Mg", 0.3261, 0.8481, 0.6554], ["O", 0.6978, 0.1095, 0.6875], ["O", 0.1311, 0.3187, 0.634], ["O", 0.3668, 0.7093, 0.9654], ["O", 0.7235, 0.1043, 0.8876], ["O", 0.3684, 0.1367, 0.79], ["O", 0.9134, 0.8639, 0.7604], ["O", 0.8393, 0.6816, 0.634], ["Mg", 0.4385, 0.4467, 0.7079], ["O", 0.8516, 0.1734, 0.9636], ["O", 0.2093, 0.6716, 0.9191], ["O", 0.9166, 0.0426, 0.8615], ["Si", 0.5163, 0.5144, 0.9299], ["Si", 0.6154, 0.7432, 0.696], ["Si", 0.4025, 0.2627, 0.8137], ["Mg", 0.8577, 0.012, 0.7645], ["Si", 0.8507, 0.6901, 0.6691], ["O", 0.3484, 0.1838, 0.6341], ["Si", 0.3281, 0.9414, 0.7236], ["O", 0.5717, 0.3953, 0.8118], ["Mg", 0.0427, 0.7227, 0.838], ["O", 0.9334, 0.1383, 0.8015], ["O", 0.3624, 0.1672, 0.964], ["Si", 0.6467, 0.5324, 0.7895], ["Si", 0.5094, 0.8567, 0.9527], ["O", 0.5219, 0.8948, 0.9187], ["O", 0.1085, 0.5808, 0.8411], ["O", 0.9715, 0.6219, 0.7379], ["O", 0.5298, 0.6509, 0.724], ["Si", 0.9361, 0.8065, 0.7915], ["Si", 0.5596, 0.04, 0.8998], ["Si", 0.3297, 0.6088, 0.6671], ["Mg", 0.8807, 0.2893, 0.8068], ["Mg", 0.2846, 0.9317, 0.7968], ["O", 0.6907, 0.6534, 0.6821], ["Si", 0.0921, 0.6721, 0.9414], ["O", 0.6752, 0.1421, 0.7956], ["O", 0.0212, 0.014, 0.6331], ["O", 0.3719, 0.1889, 0.8452], ["Mg", 0.3478, 0.1699, 0.7499], ["O", 0.191, 0.6372, 0.6761], ["O", 0.3529, 0.3535, 0.746], ["Mg", 0.6761, 0.1433, 0.7511], ["O", 0.3178, 0.4683, 0.6799], ["O", 0.3061, 0.9418, 0.6889], ["O", 0.1636, 0.4588, 0.887], ["Mg", 0.3335, 0.7706, 0.8428], ["O", 0.7433, 0.9046, 0.7027], ["O", 0.6767, 0.8465, 0.633], ["Mg", 0.4588, 0.7338, 0.7544], ["O", 0.5423, 0.1522, 0.9204], ["O", 0.5062, 0.9934, 0.9677], ["O", 0.6467, 0.8436, 0.9653], ["Mg", 0.0056, 0.8173, 0.7275], ["Si", 0.8913, 0.1597, 0.8815], ["Si", 0.4946, 0.3295, 0.6474], ["O", 0.3348, 0.6607, 0.6329], ["O", 0.4539, 0.0148, 0.8723], ["Si", 0.8392, 0.4697, 0.7505], ["O", 0.8842, 0.8832, 0.9177], ["Si", 0.989, 0.2481, 0.655], ["O", 0.4755, 0.351, 0.9212], ["O", 0.5021, 0.3238, 0.6827], ["O", 0.6348, 0.9199, 0.7673], ["Si", 0.5036, 0.2445, 0.9423], ["O", 0.9501, 0.287, 0.8551], ["O", 0.4844, 0.7566, 0.6778], ["O", 0.6465, 0.3322, 0.9637], ["O", 0.7902, 0.6644, 0.8034], ["O", 0.9142, 0.7357, 0.8634], ["O", 0.9252, 0.4395, 0.7772], ["Si", 0.3505, 0.4473, 0.7745], ["O", 0.7017, 0.9311, 0.8237], ["Si", 0.9925, 0.1756, 0.948], ["O", 0.9578, 0.678, 0.9244], ["Si", 0.8202, 0.0818, 0.7025], ["O", 0.9085, 0.4602, 0.8843], ["Mg", 0.6591, 0.995, 0.6516], ["O", 0.3931, 0.7105, 0.8744], ["O", 0.0077, 0.5209, 0.631], ["Si", 0.3001, 0.6071, 0.8999], ["O", 0.0206, 0.5296, 0.9632], ["O", 0.496, 0.4718, 0.6333], ["O", 0.3165, 0.8031, 0.7421], ["O", 0.7001, 0.4892, 0.7603], ["O", 0.9598, 0.1312, 0.6807], ["Mg", 0.6169, 0.2347, 0.6983], ["Si", 0.8797, 0.0134, 0.8262], ["O", 0.2032, 0.019, 0.8871], ["Si", 0.0374, 0.461, 0.8673], ["O", 0.9811, 0.3703, 0.6752], ["Mg", 0.1289, 0.6161, 0.7618], ["O", 0.4947, 0.991, 0.6332], ["O", 0.9751, 0.8338, 0.6853], ["O", 0.8444, 0.1725, 0.633], ["O", 0.4812, 0.0963, 0.7318], ["O", 0.855, 0.1367, 0.7353], ["O", 0.7561, 0.331, 0.7296], ["O", 0.2044, 0.9727, 0.738], ["O", 0.8249, 0.7086, 0.9673], ["O", 0.5138, 0.5187, 0.9651], ["Mg", 0.827, 0.5763, 0.8884], ["O", 0.3061, 0.338, 0.8028], ["Si", 0.6078, 0.9677, 0.7999], ["Si", 0.0184, 0.5309, 0.6659], ["Si", 0.8431, 0.7383, 0.9331], ["O", 0.1393, 0.3173, 0.962], ["O", 0.9772, 0.1833, 0.9125], ["O", 0.1608, 0.8143, 0.9634]]}, "structure_after_r2scan": {"lattice_angstrom": [[9.228, 5.328, 0.0], [-9.228, 5.328, 0.0], [0.0, 0.0, 45.87]], "sites_fractional": [["Si", 0.0007, 0.5013, 0.5959], ["Si", 0.1645, 0.8321, 0.5973], ["Si", 0.0009, 0.9982, 0.5983], ["Si", 0.1593, 0.326, 0.5978], ["Si", 0.3338, 0.6622, 0.5969], ["Si", 0.332, 0.1648, 0.5967], ["Si", 0.4996, 0.494, 0.5975], ["Si", 0.6679, 0.8315, 0.5983], ["Si", 0.496, 0.9946, 0.5975], ["Si", 0.6633, 0.3296, 0.5974], ["Si", 0.8337, 0.6673, 0.598], ["Si", 0.8344, 0.1641, 0.596], ["C", 0.1687, 0.6666, 0.5836], ["C", 0.332, 0.9987, 0.5837], ["C", 0.1666, 0.1656, 0.5837], ["C", 0.3307, 0.4937, 0.5851], ["C", 0.4988, 0.8295, 0.5837], ["C", 0.499, 0.3299, 0.5828], ["C", 0.665, 0.6629, 0.5846], ["C", 0.8344, 0.9985, 0.5835], ["C", 0.6656, 0.1636, 0.5846], ["C", 0.831, 0.498, 0.5845], ["C", 0.9985, 0.8309, 0.5836], ["C", 0.9985, 0.3328, 0.5833], ["Si", 0.1674, 0.6672, 0.5425], ["Si", 0.333, 0.9998, 0.5426], ["Si", 0.1667, 0.1666, 0.5427], ["Si", 0.3328, 0.4985, 0.543], ["Si", 0.4997, 0.8326, 0.5427], ["Si", 0.4998, 0.3327, 0.5422], ["Si", 0.6664, 0.6661, 0.5431], ["Si", 0.8336, 0.9994, 0.5427], ["Si", 0.6663, 0.1659, 0.5428], ["Si", 0.8324, 0.4997, 0.5428], ["Si", 0.9995, 0.833, 0.5427], ["Si", 0.9998, 0.333, 0.5423], ["C", 0.1667, 0.5, 0.5289], ["C", 0.3333, 0.8333, 0.5289], ["C", 0.1667, 1.0, 0.5289], ["C", 0.3333, 0.3333, 0.5289], ["C", 0.5, 0.6667, 0.5289], ["C", 0.5, 0.1667, 0.5289], ["C", 0.6667, 0.5, 0.5289], ["C", 0.8333, 0.8333, 0.5289], ["C", 0.6667, 1.0, 0.5289], ["C", 0.8333, 0.3333, 0.5289], ["C", 0.0, 0.6667, 0.5289], ["C", 0.0, 0.1667, 0.5289], ["Si", 0.1667, 0.5, 0.4877], ["Si", 0.3333, 0.8333, 0.4877], ["Si", 0.1667, 1.0, 0.4877], ["Si", 0.3333, 0.3333, 0.4877], ["Si", 0.5, 0.6667, 0.4877], ["Si", 0.5, 0.1667, 0.4877], ["Si", 0.6667, 0.5, 0.4877], ["Si", 0.8333, 0.8333, 0.4877], ["Si", 0.6667, 1.0, 0.4877], ["Si", 0.8333, 0.3333, 0.4877], ["Si", 0.0, 0.6667, 0.4877], ["Si", 0.0, 0.1667, 0.4877], ["C", 0.1667, 0.6667, 0.4739], ["C", 0.3333, 0.0, 0.4739], ["C", 0.1667, 0.1667, 0.4739], ["C", 0.3333, 0.5, 0.4739], ["C", 0.5, 0.8333, 0.4739], ["C", 0.5, 0.3333, 0.4739], ["C", 0.6667, 0.6667, 0.4739], ["C", 0.8333, 0.0, 0.4739], ["C", 0.6667, 0.1667, 0.4739], ["C", 0.8333, 0.5, 0.4739], ["C", 0.0, 0.8333, 0.4739], ["C", 0.0, 0.3333, 0.4739], ["Si", 0.1667, 0.6667, 0.4327], ["Si", 0.3333, 0.0, 0.4327], ["Si", 0.1667, 0.1667, 0.4327], ["Si", 0.3333, 0.5, 0.4327], ["Si", 0.5, 0.8333, 0.4327], ["Si", 0.5, 0.3333, 0.4327], ["Si", 0.6667, 0.6667, 0.4327], ["Si", 0.8333, 0.0, 0.4327], ["Si", 0.6667, 0.1667, 0.4327], ["Si", 0.8333, 0.5, 0.4327], ["Si", 0.0, 0.8333, 0.4327], ["Si", 0.0, 0.3333, 0.4327], ["C", 1.0, 0.5, 0.4192], ["C", 0.1667, 0.8333, 0.4192], ["C", 0.0, 0.0, 0.4192], ["C", 0.1667, 0.3333, 0.4192], ["C", 0.3333, 0.6667, 0.4192], ["C", 0.3333, 0.1667, 0.4192], ["C", 0.5, 0.5, 0.4192], ["C", 0.6667, 0.8333, 0.4192], ["C", 0.5, 1.0, 0.4192], ["C", 0.6667, 0.3333, 0.4192], ["C", 0.8333, 0.6667, 0.4192], ["C", 0.8333, 0.1667, 0.4192], ["Si", 1.0, 0.5, 0.3779], ["Si", 0.1667, 0.8333, 0.3779], ["Si", 0.0, 0.0, 0.3779], ["Si", 0.1667, 0.3333, 0.3779], ["Si", 0.3333, 0.6667, 0.3779], ["Si", 0.3333, 0.1667, 0.3779], ["Si", 0.5, 0.5, 0.3779], ["Si", 0.6667, 0.8333, 0.3779], ["Si", 0.5, 1.0, 0.3779], ["Si", 0.6667, 0.3333, 0.3779], ["Si", 0.8333, 0.6667, 0.3779], ["Si", 0.8333, 0.1667, 0.3779], ["C", 0.1667, 0.6667, 0.3641], ["C", 0.3333, 0.0, 0.3641], ["C", 0.1667, 0.1667, 0.3641], ["C", 0.3333, 0.5, 0.3641], ["C", 0.5, 0.8333, 0.3641], ["C", 0.5, 0.3333, 0.3641], ["C", 0.6667, 0.6667, 0.3641], ["C", 0.8333, 0.0, 0.3641], ["C", 0.6667, 0.1667, 0.3641], ["C", 0.8333, 0.5, 0.3641], ["C", 0.0, 0.8333, 0.3641], ["C", 0.0, 0.3333, 0.3641], ["H", 0.1667, 0.6667, 0.3408], ["H", 0.3333, 0.0, 0.3408], ["H", 0.1667, 0.1667, 0.3408], ["H", 0.3333, 0.5, 0.3408], ["H", 0.5, 0.8333, 0.3408], ["H", 0.5, 0.3333, 0.3408], ["H", 0.6667, 0.6667, 0.3408], ["H", 0.8333, 0.0, 0.3408], ["H", 0.6667, 0.1667, 0.3408], ["H", 0.8333, 0.5, 0.3408], ["H", 0.0, 0.8333, 0.3408], ["H", 0.0, 0.3333, 0.3408], ["Si", 0.0031, 0.5046, 0.9992], ["Si", 0.1662, 0.8308, 0.9992], ["Si", 0.0011, 0.006, 0.9992], ["Si", 0.1635, 0.3325, 0.9981], ["Si", 0.338, 0.6729, 0.0009], ["Si", 0.3377, 0.1669, 0.9995], ["Si", 0.5014, 0.503, 0.0003], ["Si", 0.6658, 0.8359, 0.0014], ["Si", 0.5007, 0.0008, 0.0029], ["Si", 0.6644, 0.3354, 0.9993], ["Si", 0.832, 0.6736, 0.0014], ["Si", 0.8338, 0.1683, 0.9997], ["C", 0.1684, 0.6679, 0.0139], ["C", 0.3314, 0.9988, 0.0136], ["C", 0.1705, 0.1697, 0.0125], ["C", 0.3314, 0.5003, 0.012], ["C", 0.5016, 0.8355, 0.0162], ["C", 0.5, 0.3356, 0.0138], ["C", 0.6648, 0.6689, 0.0147], ["C", 0.8339, 0.002, 0.0138], ["C", 0.6687, 0.1709, 0.0134], ["C", 0.8336, 0.5032, 0.0121], ["C", 0.003, 0.8387, 0.0129], ["C", 1.0, 0.3361, 0.013], ["Si", 0.1671, 0.6668, 0.0549], ["Si", 0.332, 0.9991, 0.0549], ["Si", 0.1677, 0.1673, 0.0542], ["Si", 0.3322, 0.4993, 0.0543], ["Si", 0.5002, 0.8333, 0.056], ["Si", 0.4998, 0.3336, 0.0548], ["Si", 0.666, 0.667, 0.0553], ["Si", 0.8333, 0.0001, 0.0548], ["Si", 0.6677, 0.1678, 0.0548], ["Si", 0.8331, 0.5001, 0.0543], ["Si", 0.0011, 0.835, 0.0545], ["Si", 0.0002, 0.334, 0.0544], ["C", 0.1667, 0.5, 0.0685], ["C", 0.3333, 0.8333, 0.0685], ["C", 0.1667, 1.0, 0.0685], ["C", 0.3333, 0.3333, 0.0685], ["C", 0.5, 0.6667, 0.0685], ["C", 0.5, 0.1667, 0.0685], ["C", 0.6667, 0.5, 0.0685], ["C", 0.8333, 0.8333, 0.0685], ["C", 0.6667, 1.0, 0.0685], ["C", 0.8333, 0.3333, 0.0685], ["C", 0.0, 0.6667, 0.0685], ["C", 0.0, 0.1667, 0.0685], ["Si", 0.1667, 0.5, 0.1098], ["Si", 0.3333, 0.8333, 0.1098], ["Si", 0.1667, 1.0, 0.1098], ["Si", 0.3333, 0.3333, 0.1098], ["Si", 0.5, 0.6667, 0.1098], ["Si", 0.5, 0.1667, 0.1098], ["Si", 0.6667, 0.5, 0.1098], ["Si", 0.8333, 0.8333, 0.1098], ["Si", 0.6667, 1.0, 0.1098], ["Si", 0.8333, 0.3333, 0.1098], ["Si", 0.0, 0.6667, 0.1098], ["Si", 0.0, 0.1667, 0.1098], ["C", 0.1667, 0.6667, 0.1235], ["C", 0.3333, 0.0, 0.1235], ["C", 0.1667, 0.1667, 0.1235], ["C", 0.3333, 0.5, 0.1235], ["C", 0.5, 0.8333, 0.1235], ["C", 0.5, 0.3333, 0.1235], ["C", 0.6667, 0.6667, 0.1235], ["C", 0.8333, 0.0, 0.1235], ["C", 0.6667, 0.1667, 0.1235], ["C", 0.8333, 0.5, 0.1235], ["C", 0.0, 0.8333, 0.1235], ["C", 0.0, 0.3333, 0.1235], ["Si", 0.1667, 0.6667, 0.1647], ["Si", 0.3333, 0.0, 0.1647], ["Si", 0.1667, 0.1667, 0.1647], ["Si", 0.3333, 0.5, 0.1647], ["Si", 0.5, 0.8333, 0.1647], ["Si", 0.5, 0.3333, 0.1647], ["Si", 0.6667, 0.6667, 0.1647], ["Si", 0.8333, 0.0, 0.1647], ["Si", 0.6667, 0.1667, 0.1647], ["Si", 0.8333, 0.5, 0.1647], ["Si", 0.0, 0.8333, 0.1647], ["Si", 0.0, 0.3333, 0.1647], ["C", 1.0, 0.5, 0.1783], ["C", 0.1667, 0.8333, 0.1783], ["C", 0.0, 0.0, 0.1783], ["C", 0.1667, 0.3333, 0.1783], ["C", 0.3333, 0.6667, 0.1783], ["C", 0.3333, 0.1667, 0.1783], ["C", 0.5, 0.5, 0.1783], ["C", 0.6667, 0.8333, 0.1783], ["C", 0.5, 1.0, 0.1783], ["C", 0.6667, 0.3333, 0.1783], ["C", 0.8333, 0.6667, 0.1783], ["C", 0.8333, 0.1667, 0.1783], ["Si", 1.0, 0.5, 0.2196], ["Si", 0.1667, 0.8333, 0.2196], ["Si", 0.0, 0.0, 0.2196], ["Si", 0.1667, 0.3333, 0.2196], ["Si", 0.3333, 0.6667, 0.2196], ["Si", 0.3333, 0.1667, 0.2196], ["Si", 0.5, 0.5, 0.2196], ["Si", 0.6667, 0.8333, 0.2196], ["Si", 0.5, 1.0, 0.2196], ["Si", 0.6667, 0.3333, 0.2196], ["Si", 0.8333, 0.6667, 0.2196], ["Si", 0.8333, 0.1667, 0.2196], ["C", 0.1667, 0.6667, 0.2333], ["C", 0.3333, 0.0, 0.2333], ["C", 0.1667, 0.1667, 0.2333], ["C", 0.3333, 0.5, 0.2333], ["C", 0.5, 0.8333, 0.2333], ["C", 0.5, 0.3333, 0.2333], ["C", 0.6667, 0.6667, 0.2333], ["C", 0.8333, 0.0, 0.2333], ["C", 0.6667, 0.1667, 0.2333], ["C", 0.8333, 0.5, 0.2333], ["C", 0.0, 0.8333, 0.2333], ["C", 0.0, 0.3333, 0.2333], ["H", 0.1667, 0.6667, 0.2566], ["H", 0.3333, 0.0, 0.2566], ["H", 0.1667, 0.1667, 0.2566], ["H", 0.3333, 0.5, 0.2566], ["H", 0.5, 0.8333, 0.2566], ["H", 0.5, 0.3333, 0.2566], ["H", 0.6667, 0.6667, 0.2566], ["H", 0.8333, 0.0, 0.2566], ["H", 0.6667, 0.1667, 0.2566], ["H", 0.8333, 0.5, 0.2566], ["H", 0.0, 0.8333, 0.2566], ["H", 0.0, 0.3333, 0.2566], ["O", 0.2674, 0.5173, 0.7679], ["O", 0.0607, 0.7514, 0.7942], ["O", 0.4232, 0.8427, 0.8053], ["Mg", 0.9885, 0.8988, 0.883], ["O", 0.5137, 0.5492, 0.781], ["Si", 0.3054, 0.012, 0.8631], ["O", 0.4034, 0.5547, 0.9184], ["O", 0.6372, 0.3223, 0.6335], ["O", 0.1691, 0.8379, 0.6327], ["O", 0.2356, 0.8755, 0.8396], ["Mg", 0.1249, 0.9577, 0.6586], ["O", 0.9503, 0.9016, 0.8169], ["O", 0.9994, 0.033, 0.9637], ["O", 0.6841, 0.5954, 0.9183], ["O", 0.8919, 0.5515, 0.6773], ["Mg", 0.3224, 0.8382, 0.6545], ["O", 0.6914, 0.0888, 0.6881], ["O", 0.1276, 0.3095, 0.6338], ["O", 0.3656, 0.7043, 0.9656], ["O", 0.7183, 0.0898, 0.8873], ["O", 0.358, 0.1109, 0.7902], ["O", 0.9058, 0.8383, 0.7606], ["O", 0.8411, 0.6751, 0.6336], ["Mg", 0.4284, 0.4254, 0.7076], ["O", 0.8496, 0.1678, 0.9638], ["O", 0.2047, 0.661, 0.9195], ["O", 0.9062, 0.0211, 0.8618], ["Si", 0.5129, 0.5047, 0.9301], ["Si", 0.6122, 0.7253, 0.6958], ["Si", 0.3924, 0.2377, 0.8136], ["Mg", 0.8472, 0.9845, 0.7642], ["Si", 0.8481, 0.6759, 0.6686], ["O", 0.347, 0.1784, 0.6335], ["Si", 0.3229, 0.9158, 0.7237], ["O", 0.5618, 0.3696, 0.8113], ["Mg", 0.0348, 0.7016, 0.8389], ["O", 0.9209, 0.1117, 0.8017], ["O", 0.3615, 0.1615, 0.9641], ["Si", 0.6383, 0.5081, 0.7895], ["Si", 0.5082, 0.8511, 0.9531], ["O", 0.518, 0.8851, 0.9189], ["O", 0.1019, 0.5596, 0.8413], ["O", 0.9661, 0.5956, 0.7374], ["O", 0.5266, 0.6289, 0.7235], ["Si", 0.9259, 0.7816, 0.792], ["Si", 0.556, 0.0298, 0.9001], ["Si", 0.3267, 0.5978, 0.6672], ["Mg", 0.87, 0.2632, 0.8069], ["Mg", 0.273, 0.9059, 0.7969], ["O", 0.6882, 0.6385, 0.6812], ["Si", 0.0896, 0.6645, 0.9419], ["O", 0.6639, 0.1151, 0.7958], ["O", 0.0169, 0.0086, 0.6329], ["O", 0.3602, 0.1666, 0.8453], ["Mg", 0.3408, 0.1432, 0.75], ["O", 0.1865, 0.6237, 0.6764], ["O", 0.3456, 0.327, 0.7457], ["Mg", 0.6696, 0.1201, 0.7513], ["O", 0.3122, 0.4551, 0.6796], ["O", 0.3046, 0.9255, 0.6891], ["O", 0.1592, 0.4454, 0.8879], ["Mg", 0.3185, 0.7392, 0.8416], ["O", 0.7411, 0.8853, 0.7037], ["O", 0.6733, 0.8392, 0.6329], ["Mg", 0.4531, 0.7085, 0.7541], ["O", 0.5424, 0.1453, 0.9205], ["O", 0.5049, 0.9883, 0.9676], ["O", 0.6462, 0.8397, 0.9655], ["Mg", 0.9994, 0.7918, 0.7277], ["Si", 0.8856, 0.1409, 0.8819], ["Si", 0.4932, 0.3218, 0.6471], ["O", 0.3333, 0.6557, 0.6333], ["O", 0.4508, 0.0044, 0.8728], ["Si", 0.8325, 0.4453, 0.7503], ["O", 0.8801, 0.8717, 0.9177], ["Si", 0.9855, 0.2349, 0.6548], ["O", 0.4727, 0.3419, 0.9212], ["O", 0.497, 0.309, 0.6824], ["O", 0.627, 0.8944, 0.7674], ["Si", 0.5024, 0.2369, 0.9425], ["O", 0.9477, 0.2686, 0.8558], ["O", 0.4822, 0.7419, 0.6784], ["O", 0.645, 0.3269, 0.9636], ["O", 0.7785, 0.641, 0.804], ["O", 0.9056, 0.7141, 0.8641], ["O", 0.9171, 0.4115, 0.7767], ["Si", 0.3426, 0.4206, 0.774], ["O", 0.6898, 0.9038, 0.824], ["Si", 0.9893, 0.1677, 0.9484], ["O", 0.9547, 0.667, 0.9243], ["Si", 0.8152, 0.0623, 0.7027], ["O", 0.9018, 0.4413, 0.8844], ["Mg", 0.6561, 0.988, 0.6509], ["O", 0.3857, 0.6983, 0.8747], ["O", 0.0089, 0.5119, 0.6311], ["Si", 0.2948, 0.5958, 0.9004], ["O", 0.0179, 0.523, 0.9635], ["O", 0.4956, 0.4654, 0.6334], ["O", 0.3114, 0.7745, 0.7407], ["O", 0.6967, 0.4686, 0.7605], ["O", 0.9544, 0.1166, 0.6805], ["Mg", 0.6054, 0.2115, 0.6984], ["Si", 0.8677, 0.9878, 0.8267], ["O", 0.1937, 0.9936, 0.8872], ["Si", 0.0315, 0.4416, 0.8679], ["O", 0.9774, 0.3564, 0.6752], ["Mg", 0.1227, 0.5838, 0.7599], ["O", 0.4918, 0.9852, 0.633], ["O", 0.9723, 0.8179, 0.6853], ["O", 0.841, 0.1649, 0.6329], ["O", 0.4748, 0.0709, 0.7324], ["O", 0.8507, 0.1161, 0.7357], ["O", 0.7462, 0.307, 0.7295], ["O", 0.1986, 0.9433, 0.7391], ["O", 0.8235, 0.6998, 0.9672], ["O", 0.5109, 0.5115, 0.9651], ["Mg", 0.8183, 0.5558, 0.8892], ["O", 0.2967, 0.3135, 0.8026], ["Si", 0.597, 0.9407, 0.7999], ["Si", 0.015, 0.5168, 0.6658], ["Si", 0.8399, 0.7272, 0.9331], ["O", 0.1358, 0.3104, 0.9621], ["O", 0.9718, 0.1694, 0.9128], ["O", 0.1576, 0.8078, 0.9634]]}, "definitions": "The barrier for holes is the channel's valence edge less the insulator's, and that for electrons is the insulator's conduction edge less the channel's. By our own rule, the glass's valence edge passes over one filled level for every 20 anions, which in oxides usually puts it 0.2 to 0.7 eV under the highest, and with nitrogen can put it further. Its conduction edge passes over up to as many empty levels that are spread over fewer than ten atoms.", "run_times": ["r²SCAN and HSE06 on the channel's crystal (8 atoms): 8 s on 16 vCPUs (Intel Xeon).", "melt, quench and vibrations of the glass with PET-MAD, 6 runs (117 atoms): 1,470 to 2,475 s each on 4 vCPUs (AMD EPYC, Intel Xeon).", "r²SCAN relaxation of the glass in the DFT code, 6 runs (117 atoms): 83 to 596 s each on 16 vCPUs (AMD EPYC, Intel Xeon).", "levels of the glass in the DFT code, once with HSE06 and twice with dielectric-dependent PBE0, 6 runs (117 atoms): 192 to 571 s each on 16 vCPUs (AMD EPYC, Intel Xeon).", "melt and quench of the insulator on the channel with PET-MAD, 10 runs (292 atoms): 843 to 2,127 s each on 16 vCPUs (AMD EPYC, Intel Xeon).", "r²SCAN relaxation of the stack in the DFT code, 10 runs (388 atoms): 171 to 499 s each on 16 vCPUs (Intel Xeon)."]}